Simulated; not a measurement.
{"fragment": "SiHI2", "formula": "SiHI2", "covered_by": "Me-amd*, 5 in the cell, or 3.2 a nm²", "abbreviations": {"Me-amd": "N,N'-dimethylacetamidinate, C4H9N2"}, "face": "CoSi(100)", "about": "Part of a network of reactions for the thermal atomic layer deposition of CoSi on itself. The slab was cut from the crystal at rev-vdW-DF2's lattice (a = 4.419 Å), and is 7.5 Å thick, with its lowest 50% of atoms held and Co and Si outermost. In rev-vdW-DF2 it had the lowest surface energy, by only 1 to 3%, of 29 endings of 6 low-index faces that aren't polar, each in its smallest cell, at chemical potentials midway between those of the film's equilibria with its two neighbouring solids. In rev-vdW-DF2's tests of this slab with Cl, CO and an adatom, a finer k-mesh than the energies' moved an energy of adsorption by up to 0.008 eV (0.5%), a wider cell (where the site was the same) by 0.005 eV (0.3%), and more held layers by 0.01 eV (0.7%), where the percentages are of those energies' mean size. The clean slab has no moment in rev-vdW-DF2, but r²SCAN+rVV10 has a magnetic state that is 20 meV an atom lower, which isn't used.", "method": "Plane-wave PAW DFT in our DFT code. rev-vdW-DF2 made the structures and vibrations, from starts that learned potentials proposed, and r²SCAN+rVV10, optB88-vdW and RPBE are single points on those structures. optB88-vdW is close kin to rev-vdW-DF2, so their agreement shows little. RPBE has no dispersion, so it binds large fragments too weakly, to the slab and to each other. A star marks what is adsorbed. Energies are electronic, with no zero-point energy unless they say so. PET-MAD ran with D3 dispersion. The slab is Co64Si64, with its lowest 64 atoms held, in a cell of 1.56 nm² by 25 Å, with a dipole correction. Its k-mesh is 2×2 shifted for structures and 2×2 shifted for energies, which are extrapolated from a Gaussian smearing of 0.2 eV. Each energy had a search for lower electronic states. rev-vdW-DF2's also tested for a magnet, and the other methods have spin only where it found one. In a bond or a structure the slab's atoms are marked (s) and the layer's (l), and z is from the slab's highest atom under the layer alone. Atoms count as bonded within 1.22 times the sum of their covalent radii plus 0.1 Å, and hollows of different stacking aren't told apart. Wavenumbers are with the slab held still, so by the reduced mass the stretch of a bond to one of its atoms is too low, by up to about half where that atom is much the lighter. The layer is held still too, so the stretch of a heavy atom's bond to one of its light atoms can be several times too low. The layer's copies are spectators, and whatever the equation names is added to them. Every structure has that same count, which stay whole on the slab but are arranged anew, and its energy is taken against the layer alone, as its own search arranged it, which needn't be the lowest way. What is added can squeeze the spectators into the rest of a small cell, which can cost more than on a wide face at this coverage. Only a metal atom that is added, bare or in a complex, may bond to spectators, and not if one of its ligands is their like. Any other bond to one counts as another species, and so as another step. Whether such a layer would form, or last at a process's temperature, isn't tested here.", "the_layer_alone_in_rev-vdW-DF2": {"copies_by_their_bonds": {"N to 1 Co; N to 1 Si": 5}}, "known_errors": ["Against 9 binding energies of H, O and small molecules on Ru, Rh and Ir, derived from measurements, the mean absolute error was 0.33 eV (29% of the mean size) in rev-vdW-DF2, 0.49 (43%) in r²SCAN+rVV10, 0.33 (29%) in optB88-vdW and 0.29 (25%) in RPBE. In rev-vdW-DF2, all of them were too strong. RPBE's error is mostly that of NH₃ and two alkanes, which it binds too weakly or not at all. In rev-vdW-DF2, 7 differences between them of over 0.2 eV (0.61 on average) were 25% off, and 100% had the right sign. So rev-vdW-DF2 missed our pass mark (0.2 eV and 25%, with differences under 50% off and 85% right in sign). Trends between faces are barely tested. No measured case had a halogen, a precursor or a large ligand, or was on Mo or a compound.", "That check is of clean faces. Among spectators only two values were checked, water's binding among O on Ru and CO's barrier to burning among O on Rh (with 0.44 of a layer, against the measured 0.5), and the mean absolute error was 0.18 eV (20% of the mean size) in rev-vdW-DF2, 0.33 (37%) in r²SCAN+rVV10, 0.18 (21%) in optB88-vdW and 0.27 (30%) in RPBE. These are too few for a pass.", "A lower arrangement may exist. A fragment that is no step's reactant has seldom had such a start.", "Of 161 random states and tops on covered faces, a search twice as long from another seed found one lower by over 0.1 eV for 29 (18%), by 1.12 eV at most, and only a higher one for 25. It found one for 1 of the 2 that had none.", "In 14 random cases with no spin in the narrower cells, VASP's r²SCAN+rVV10 gave the saddles' heights over their two ends within 0.008 eV of this program's on average (1.0% of their mean size), and 0.04 eV at worst."], "search": "The learned potential PET-MAD relaxed 72 starts, and then 32 changes to the lowest. Some were set aside, as it broke up (11 starts); it bonded to a spectator (5 starts); a spectator broke up (1 start); two spectators came within bonding distance (1 start). Another learned potential relaxed the lowest again. DFT relaxed 3 of the proposed structures.", "reaction": "2 HI(g) + SiH4(g) → SiHI2* + 2.5 H2(g)", "its_energy_eV": {"covered": {"rev-vdW-DF2": -2.47, "r²SCAN+rVV10": -2.67, "optB88-vdW": -2.59, "RPBE": -0.25, "range": "2.42 eV, 121% of their mean size (0.20 eV without RPBE)", "signs": "agree"}, "clean": {"rev-vdW-DF2": -3.84, "r²SCAN+rVV10": -4.13, "optB88-vdW": -3.66, "RPBE": -2.48}}, "rise_from_the_clean_face_eV": {"rev-vdW-DF2": 1.38, "r²SCAN+rVV10": 1.46, "optB88-vdW": 1.07, "RPBE": 2.23, "range": "1.16 eV, 76% of their mean size (0.39 eV without RPBE)", "signs": "agree"}, "in_rev-vdW-DF2": {"bonded": "Si to 1 Co", "bonded_on_the_clean_face": "I to 1 Co and 1 Si; Si to 2 Co and 3 Si; H to 1 Co; I to 1 Co", "bonds_to_the_slab_Å": {"Si2–Co(s)": [2.2]}, "own_bonds_Å": {"I1–Si2": 2.7, "Si2–H3": 1.5, "Si2–I4": 2.68}, "bader_charge_e": -0.39, "bader_charges_e": {"I1": -0.5, "Si2": 1.2, "H3": -0.65, "I4": -0.44}, "work_function_eV": {"the_layer_alone": 2.56, "with_it": 3.46}, "wavenumbers_cm-1": "39 54 66 70 77 98 217 235 318 685 719 2104", "to_the_nearest_spectators_Å": ["I4–H(l) 2.75", "I4–H(l) 2.76", "I4–H(l) 2.76"], "structure_Å": "I1 0.00 0.00 4.42; Si2 -1.29 -0.46 2.10; H3 -1.66 -1.81 2.64; I4 -3.45 0.84 3.01; Co(s) -0.98 -0.17 -0.06; H(l) -4.35 -1.63 2.22; H(l) -5.45 2.74 3.17; H(l) -1.59 2.87 2.96"}, "notes": ["Some of the clean face's values are from a cell of another width."], "run_times": ["a search for a fragment's layers with the learned potential PET-MAD (248 atoms): 10,028 s on 16 vCPUs (AMD EPYC).", "anneals by molecular dynamics, and relaxations with a learned potential, and not DFT (203 atoms): 44 s on one shared H100.", "relaxations with a learned potential, and not DFT, 2 runs (203 to 207 atoms): 1 to 2 s each on one shared H100.", "rev-vdW-DF2 relaxation of a slab in our DFT code, 7 runs (203 to 207 atoms): 319 to 829 s each on 16 vCPUs (AMD EPYC, Intel Xeon).", "rev-vdW-DF2 single point on a slab in our DFT code, with a search for lower electronic states, 4 runs (203 to 207 atoms): 195 to 2,764 s each on 16 vCPUs (AMD EPYC, Intel Xeon).", "a search for a fragment's poses with the learned potential PET-MAD (132 atoms): 658 s on 16 vCPUs (AMD EPYC).", "a search for a fragment's poses among spectators with the learned potential PET-MAD (207 atoms): 1,175 s on 16 vCPUs (AMD EPYC).", "r²SCAN+rVV10 single point on a slab in our DFT code, with a search for lower electronic states, 2 runs (203 to 207 atoms): 261 to 494 s each on 16 vCPUs (AMD EPYC, Intel Xeon).", "optB88-vdW single point on a slab in our DFT code, with a search for lower electronic states, 2 runs (203 to 207 atoms): 55 to 75 s each on 16 vCPUs (AMD EPYC).", "RPBE single point on a slab in our DFT code, with a search for lower electronic states, 2 runs (203 to 207 atoms): 40 to 64 s each on 16 vCPUs (AMD EPYC).", "rev-vdW-DF2 force constants of an adsorbate by finite differences in our DFT code (207 atoms): 1,159 s on 16 vCPUs (Intel Xeon)."]}